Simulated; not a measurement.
{"formula": "NdTaO4", "space_group": "P2_1/c", "property": "orbital make-up of the electronic states", "method": {"name": "r²SCAN, with Löwdin's projections of the states", "program": "our DFT code", "known_error": "In our tests on 61 crystals, our DFT code and VASP agreed within 0.05 eV on a centre and 1 point on a share nine times in ten, but another choice of orbitals often changes a share by 10 to 60% of itself, and typically moves a centre by 0.1 eV, or by 0.3 for an early metal's d and 0.7 for a metal's p."}, "notes": ["Our DFT code projects the states on free atoms' orbitals, made orthogonal by Löwdin's method, and our own script averages over energy, so counts and shares are approximate.", "A shell's centre is the mean energy of the middle 80% of its filled states, over all its element's atoms, and its marks are the means around their 10% and 90% points. Its count includes its share of the bonds, so a formally empty shell has one too.", "What a shell has below the lowest energy that is counted, as in the 2s bands of N, O and F, is left out, so its count can be short.", "Energies are from the valence-band top, and states are counted down to −12 eV. A shell may have gaps between its marks, so its centre is a mean and needn't be a level. Weight in a distant band can pull a mark far out, and the centre too.", "The shares of the highest filled and the lowest empty state are means over any states that are degenerate with them. Those within 0.3 eV can differ, since a flatter band nearby can outweigh that state.", "The rest of the states lies in shells that aren't named, such as most elements' outer s, or in no orbital, as between the atoms. Most metals' empty p shells aren't projected on, so their neighbours' counts and shares take in part of that weight.", "The d shell of Nd is wide enough to take in part of the neighbours' states, so its weight in the filled states can be too high.", "These states are calculated without spin–orbit coupling, which would split Ta 5d.", "The remaining notes are on the crystal's structure and ground state.", "A real form can lie above another if it is made at high pressure or temperature. DFT can also misrank two forms, as r²SCAN puts rutile above anatase, and hcp Co above bcc.", "Nd is calculated as trivalent, with its 4f electrons held in the core, so their moment and levels are left out. Its PAW file is pslibrary's, regenerated with an added f projector that was set by agreement with VASP.", "The gap in r²SCAN is usually too narrow, but the 4f levels that are left out, above all Pr's and Tb's, can really lie inside a wide gap, and make the real one narrower still.", "The ground state's values with spin–orbit coupling are our DFT code's without it, plus the changes that VASP finds in r²SCAN, since our DFT code can't add it with our PAW files that hold 4f electrons in the core."], "structure": {"cell": {"a": 7.615, "b": 5.489, "c": 7.721, "beta": 99.99}, "sites": [["Nd", "4e", 0.152, 0.223, 0.3987], ["Ta", "4e", 0.3346, 0.7316, 0.1932], ["O", "4e", 0.1166, 0.5145, 0.1698], ["O", "4e", 0.1691, 0.5092, 0.6298], ["O", "4e", 0.3333, 0.6502, 0.9438], ["O", "4e", 0.4412, 0.0914, 0.7984]], "relaxed_in": "r²SCAN", "starting_structure": "a calculated one from the Materials Project"}, "values": {"filled_shells": {"Nd 5d": {"electrons_per_atom": 1.1, "centre_eV": -2.44, "lower_mark_eV": -4.1, "upper_mark_eV": -0.7}, "Ta 5d": {"electrons_per_atom": 2.3, "centre_eV": -3.43, "lower_mark_eV": -4.5, "upper_mark_eV": -1.7}, "O 2p": {"electrons_per_atom": 4.9, "centre_eV": -1.91, "lower_mark_eV": -4.1, "upper_mark_eV": -0.4}}, "shares_within_0.3_eV_of_the_valence_band_top_percent": {"O 2p": 95, "Nd 5d": 2, "Ta 5d": 1, "the rest": 2}, "shares_within_0.3_eV_of_the_conduction_band_bottom_percent": {"Ta 5d": 80, "O 2p": 11, "Nd 5d": 6, "the rest": 3}, "shares_of_the_highest_filled_state_percent": {"O 2p": 95, "Nd 5d": 1, "Ta 5d": 1, "the rest": 2}, "shares_of_the_lowest_empty_state_percent": {"Ta 5d": 85, "O 2p": 8, "Nd 5d": 5, "the rest": 2}}, "ground_state": {"method": "r²SCAN", "program": "our DFT code", "energy_above_hull_meV_per_atom": 17, "magnetic_order_without_4f_moments": "none"}, "notes_on_the_results": {"notes": ["The remaining notes are on the crystal's structure and ground state.", "The crystal lies 17 meV per atom above another structure of this formula, one from the Materials Project in space group P2/c."]}, "run_times": {"this_property": ["Our DFT code, r²SCAN single point with density of states (24 atoms, 80 k-points, 640-point k-mesh for the density of states): 77 s on 16 vCPUs (AMD EPYC)."]}}